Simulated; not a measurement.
{"formula": "Sn3Te2Se", "space_group": "P-3m1", "property": "orbital make-up of the electronic states", "method": {"name": "r²SCAN+rVV10, with Löwdin's projections of the states", "program": "our DFT code", "known_error": "In our tests on 61 crystals, our DFT code and VASP agreed within 0.05 eV on a centre and 1 point on a share nine times in ten, but another choice of orbitals often changes a share by 10 to 60% of itself, and typically moves a centre by 0.1 eV, or by 0.3 for an early metal's d and 0.7 for a metal's p."}, "notes": ["Our DFT code projects the states on free atoms' orbitals, made orthogonal by Löwdin's method, and our own script averages over energy, so counts and shares are approximate.", "A shell's centre is the mean energy of the middle 80% of its filled states, over all its element's atoms, and its marks are the means around their 10% and 90% points. Its count includes its share of the bonds, so a formally empty shell has one too.", "Energies are from the Fermi level, and states are counted down to −17 eV. A shell may have gaps between its marks, so its centre is a mean and needn't be a level. Weight in a distant band can pull a mark far out, and the centre too.", "Densities of states are of both spins, and are converged to about 5%, except beside narrow peaks and in dips. Those at the Fermi level are averaged over about 0.1 eV, so beside a steep edge they take in its tail.", "The rest of the states lies in shells that aren't named, such as most elements' outer s, or in no orbital, as between the atoms.", "These states are calculated without spin–orbit coupling, which would split Se 4p, Sn 5p and Te 5p.", "The remaining notes are on the crystal's structure and ground state.", "The ground state's two gaps alone don't show whether spin–orbit coupling has inverted the bands."], "caution": "The crystal's structure or ground state is in some doubt; see the notes after the results.", "values": {"filled_shells": {"Sn 5s": {"electrons_per_atom": 1.9, "centre_eV": -6.74, "lower_mark_eV": -9.6, "upper_mark_eV": -1.5}, "Sn 5p": {"electrons_per_atom": 1.9, "centre_eV": null, "lower_mark_eV": null, "upper_mark_eV": -1.7}, "Te 5s": {"electrons_per_atom": 1.8, "centre_eV": -11.97, "lower_mark_eV": -12.8, "upper_mark_eV": -8.1}, "Te 5p": {"electrons_per_atom": 4.3, "centre_eV": -3.48, "lower_mark_eV": -7.1, "upper_mark_eV": -1.4}, "Se 4p": {"electrons_per_atom": 4.5, "centre_eV": -3.8, "lower_mark_eV": -7.1, "upper_mark_eV": -1.6}}, "states_at_the_fermi_level_per_eV_per_atom": 0.005, "mean_states_per_eV_per_atom_in_ranges_from_the_fermi_level": {"−1.5 to 0 eV": 0.29, "−0.3 to 0 eV": 0.002, "0 to 0.3 eV": 0.072, "0 to 1.5 eV": 0.54}, "shares_at_the_fermi_level_percent": {"Sn 5p": 57, "Te 5p": 11, "Te 5s": 10, "Sn 5s": 9, "Se 4p": 5, "the rest": 8}, "states_at_the_fermi_level_per_eV_per_atom_of_its_element": {"Sn 5s": 0.001, "Sn 5p": 0.006, "Te 5s": 0.002, "Te 5p": 0.002, "Se 4p": 0.002}}, "structure": {"cell": {"a": 4.398, "c": 10.709}, "sites": [["Sn", "1a", 0, 0, 0], ["Sn", "2d", "1/3", "2/3", 0.3481], ["Te", "2d", "1/3", "2/3", 0.826], ["Se", "1b", 0, 0, 0.5]], "relaxed_in": "r²SCAN+rVV10", "starting_structure": "a calculated one from the Materials Project"}, "ground_state": {"method": "r²SCAN+rVV10", "program": "our DFT code", "energy_above_hull_meV_per_atom": 19, "magnetic_order": "none"}, "notes_on_the_results": {"notes": ["Part of Sn 5p lies far down, among the s bands, which pull its lower mark down to −11.8 eV, and can pull its centre too, which comes out at −4.50 eV, so neither is given as a value.", "Within 1.5 eV of the Fermi level the density of states, per eV and atom and averaged over about 0.1 eV, is highest (0.77) at +1.10 eV. Unaveraged, it is under 0.002, as in a gap or a very light band, from about −0.23 to +0.07 eV.", "The remaining notes are on the crystal's structure and ground state.", "The ground state's bands, in r²SCAN+rVV10, touch or overlap only slightly, and that functional can close a real gap."]}, "run_times": {"this_property": ["Our DFT code, r²SCAN+rVV10 single point with density of states (6 atoms, 192 k-points, 1,734-point k-mesh for the density of states): 12 s on 16 vCPUs (AMD EPYC)."]}}